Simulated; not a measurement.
{"formula": "Cu3SbS4", "space_group": "I-42m", "property": "band gap", "method": {"name": "HSE06, without phonons or spin–orbit coupling, but for the values that name the coupling", "program": "dft", "known_error": "In our tests on 80 compounds of Cu or Ag, HSE06 missed the measured gap by 0.35 eV on average, and was usually too narrow."}, "notes": ["The change that spin–orbit coupling makes to the gap is from HSE06 made self-consistent with it.", "The remaining notes are on the crystal's structure and ground state.", "r²SCAN puts Cu's and Ag's filled d levels too high, so such a compound's gap is typically 0.6 to 1.1 eV too narrow, and can close."], "values": {"band_gap_eV": 0.42, "gap_type": "direct", "valence_top_at": "Γ", "conduction_bottom_at": "Γ", "least_direct_gap_eV": 0.42, "band_gap_with_spin_orbit_eV": 0.41, "least_direct_gap_with_spin_orbit_eV": 0.41}, "measured": ["The measured optical gap is about 0.9 eV, at room temperature, by diffuse reflectance, on a polycrystal, taken here to be of the form with space group I-42m (Goto et al., arXiv:1502.04762, 2015).", "A measured optical gap includes the effect of vibrations, which usually narrow it, by as much as 1 eV in the widest gaps. The exciton's binding lowers it too, and only some calculations include that. It can lie above a calculated one where the gap is indirect or forbidden, or where it is read from a Tauc plot, which depends on the kind of transition that is assumed.", "Measured: band gap 0.74 eV (famatinite, 298 K)."], "structure": {"cell": {"a": 5.371, "c": 10.741}, "sites": [["Cu", "2a", 0, 0, 0], ["Cu", "4d", 0, 0.5, 0.25], ["Sb", "2b", 0, 0, 0.5], ["S", "8i", 0.238, 0.238, 0.1317]], "relaxed_in": "r²SCAN", "starting_structure": "a measured one from the Crystallography Open Database"}, "ground_state": {"method": "r²SCAN", "program": "dft", "energy_above_hull_meV_per_atom": 15, "band_gap_eV": 0.0, "band_gap_with_spin_orbit_eV": 0.0, "magnetic_order": "none"}, "run_times": {"this_property": ["HSE06 single point with band energies, 2 runs (8 atoms, 5×5×5 k-mesh, bands at 3 k-points): 39 to 72 s each on 16 vCPUs.", "HSE06 single point (8 atoms, 5×5×5 k-mesh): 31 s on 16 vCPUs (AMD EPYC).", "HSE06+SOC single point with band energies, 2 runs (8 atoms, 5×5×5 k-mesh): 2.9 min (bands at 1 k-point) and 3.5 min (bands at 3 k-points) on 16 vCPUs (AMD EPYC).", "Together these used 2.3 vCPU-hours."]}}